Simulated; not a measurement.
{"formula": "BiVO4", "space_group": "Pbcn", "property": "point defect", "of": {"defect": "V on Bi's site"}, "method": {"name": "HSE06 supercell at one k-point, with the atoms held where r²SCAN left them after a search in PBEsol, and corrected for its size", "program": "VASP 6.6.1, with our DFT code for the band gap and the permittivities, and pydefect 0.10.1 for the correction", "known_error": "This sort of defect wasn't checked systematically, but donors' levels deeper than 0.1 eV were 0.3 eV from measured ones on average, and anion vacancies' 0.5 eV."}, "notes": ["Only the nearest neighbours are listed, so longer bonds may be left out.", "The remaining notes are on the crystal's structure and ground state.", "A real form can lie above another if it is made at high pressure or temperature. DFT can also misrank two forms, as r²SCAN puts rutile above anatase, and hcp Co above bcc.", "With spin–orbit coupling a gap in r²SCAN is usually too narrow, so it needn't be nearer the real one than the gap without."], "caution": "Some of these results are doubtful; see the notes after them.", "structure": {"cell": {"a": 5.023, "b": 11.979, "c": 5.307}, "sites": [["Bi", "4c", 0, 0.1148, 0.25], ["V", "4c", 0, 0.3935, 0.25], ["O", "8d", 0.1467, 0.3076, 0.0436], ["O", "8d", 0.2442, 0.0343, 0.9154]], "relaxed_in": "r²SCAN", "starting_structure": "a measured one from the Crystallography Open Database"}, "values": {"host_band_gap_eV": 3.73, "stable_charges": [2, 1, 0, -1, -2], "transition_levels": [{"charges": "+2/+1", "above_valence_band_eV": 1.08, "below_conduction_band_eV": 2.65}, {"charges": "+1/0", "above_valence_band_eV": 2.06, "below_conduction_band_eV": 1.67}, {"charges": "0/-1", "above_valence_band_eV": 2.94, "below_conduction_band_eV": 0.79}, {"charges": "-1/-2", "above_valence_band_eV": 3.61, "below_conduction_band_eV": 0.12}]}, "ground_state": {"method": "r²SCAN", "program": "our DFT code", "energy_above_hull_meV_per_atom": 8, "magnetic_order": "none"}, "notes_on_the_results": {"notes": ["Charges from +2 to −2 were calculated, in a supercell of 96 atoms whose images lie 10.6 Å apart. There, at one mean-value k-point, away from Γ, VASP relaxed 29 defect structures with PBEsol, and then, with r²SCAN, the best at each charge that the defect held. A relaxation stops, often at its first step in the second functional, once it is predicted to gain under 4 meV more in the first or 8 meV in the second, and that gain is counted. One that runs out of steps may have up to 50 meV left. The size correction (after Kumagai and Oba) uses a static permittivity taken as 34 to 189 by axis. In our DFT code's perturbation theory with r²SCAN a polar vibration is too near zero in frequency to fix the permittivity, and that vibration is taken as real and very soft.", "VASP then ran HSE06 on six of the defect's structures and on the perfect cell, with the atoms held. Those are the states that were stable in r²SCAN or might become so, with any other spin that lay lowest in PBEsol but that neither of the two could hold, and the hybrid hasn't tested any other charge. The valence-band top is the perfect cell's highest level, moved by r²SCAN's step from its k-point to the true top, and the gap of 3.7 eV is HSE06's by our DFT code. These values leave out spin–orbit coupling, which narrows the ground state's gap by 0.16 eV.", "As the Fermi level rises through the gap, the defect's charge goes from +2 to +1, then 0, then −1, then −2. (+2/+1) lies 1.08 eV above the valence-band top and 2.65 eV below the conduction-band bottom. (+1/0) lies 2.06 eV above the valence-band top and 1.67 eV below the conduction-band bottom. (0/−1) lies 2.94 eV above the valence-band top and 0.79 eV below the conduction-band bottom. (−1/−2) lies 3.61 eV above the valence-band top and 0.12 eV below the conduction-band bottom.", "Counting from the valence-band top, the study from r²SCAN's energies, in the same gap, has (+2/+1) at 1.63 eV; (+1/0) at 2.28 eV; (0/−1) at 2.80 eV.", "At a charge of +2, it has 6 O at 1.73 to 2.24 Å, where Bi had 8 O at 2.34 to 2.66 Å (of which 2 O are now 3.30 to 3.46 Å away), and lies 0.6 Å off the site, and one O atom has moved 1.4 Å towards the defect's site. At a charge of +1, with one unpaired electron and 87% of the atoms' spin on one V, it has 5 O at 1.75 to 2.04 Å, where Bi had 8 O at 2.34 to 2.66 Å (of which 3 O are now 3.00 to 3.70 Å away), and lies 0.6 Å off the site, and one O atom has moved 1.5 Å towards the defect's site. At a charge of 0, with two unpaired electrons and 91% of the atoms' spin on one V, it has 5 O at 1.95 to 2.03 Å, where Bi had 8 O at 2.34 to 2.66 Å (of which 3 O are now 3.11 to 3.30 Å away), and lies 0.6 Å off the site. At a charge of −1, with three unpaired electrons and 85% of the atoms' spin on one V, it has 5 O at 2.01 to 2.15 Å, where Bi had 8 O at 2.34 to 2.66 Å (of which 3 O are now 3.00 to 3.21 Å away), and lies 0.6 Å off the site. At a charge of −2, with four unpaired electrons and 61% of the atoms' spin on two V, it has 6 O at 2.00 to 2.10 Å, where Bi had 8 O at 2.34 to 2.66 Å (of which 2 O are now 3.35 Å away), and lies 0.6 Å off the site, and 2 O atoms have moved 0.7 Å towards the defect's site.", "At a charge of −2, HSE06 leaves a force of 2.5 eV/Å, net of any in the perfect cell, on an atom, so that state might gain up to some tenths of an eV by relaxing.", "Where V has a partly filled d or f shell, its levels are less sure, since its structures and spins come from semilocal functionals, and a hybrid too can misplace such a shell. That near the conduction-band bottom, and at so high a charge, (−1/−2) may not lie in the gap at all, given the error of the correction for the cell's size.", "In the study in r²SCAN, the last electron at a charge of −2 is bound hardly more deeply, if at all, than one that traps itself in the perfect crystal, which gains 0.60 eV with its self-interaction avoided. So it may belong or pass to the host, and that charge may not be stable. In such a compound of Bi and V, HSE06's gap may be too wide as well as too narrow, and the levels' depths err with it.", "The remaining notes are on the crystal's structure and ground state.", "The crystal lies 8 meV per atom above another structure of this formula, one from the Materials Project in space group I4_1/a.", "Without spin–orbit coupling, a wide gap in r²SCAN of an oxide of Bi is typically within about 10% of the measured edge of absorption."]}, "run_times": {"this_property": ["Our DFT code, r²SCAN single point (24 atoms, 32 k-points): 13 s on 4 vCPUs (Intel Xeon 6975P-C).", "Our DFT code, HSE06 single point with band energies (24 atoms, 36 k-points, bands at 6 k-points): 3.5 min on 16 vCPUs (AMD EPYC).", "Our DFT code, r²SCAN single point with band energies (24 atoms, 64 k-points, bands at 4 k-points): 14 s on 4 vCPUs (AMD EPYC 9R45).", "Our DFT code, r²SCAN DFPT Γ-point phonons, permittivity and Born charges with their ground state (24 atoms, 48 k-points, further k-points of its own for the field's response): 6.5 min on 16 vCPUs (Intel Xeon).", "Our DFT code, r²SCAN DFPT Γ-point phonons with their ground state (24 atoms, 192 k-points): 4.4 min on 16 vCPUs (Intel Xeon).", "pydefect, finite-size charge corrections, 32 runs: 2 to 3 s each on 4 vCPUs, summing to 78 s.", "Its runs, timed or not, include those on the perfect crystal, and the semilocal search for the defect's structures."]}}